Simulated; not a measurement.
{"formula": "AuIBr3", "space_group": "P1", "property": "orbital make-up of the electronic states", "method": {"name": "r²SCAN+rVV10, with Löwdin's projections of the states", "program": "our DFT code", "known_error": "In our tests on 61 crystals, our DFT code and VASP agreed within 0.05 eV on a centre and 1 point on a share nine times in ten, but another choice of orbitals often changes a share by 10 to 60% of itself, and typically moves a centre by 0.1 eV, or by 0.3 for an early metal's d and 0.7 for a metal's p."}, "notes": ["Our DFT code projects the states on free atoms' orbitals, made orthogonal by Löwdin's method, and our own script averages over energy, so counts and shares are approximate.", "A shell's centre is the mean energy of the middle 80% of its filled states, over all its element's atoms, and its marks are the means around their 10% and 90% points. Its count includes its share of the bonds, so a formally empty shell has one too.", "Energies are from the Fermi level, and states are counted down to −12 eV, or −17 for I 5p and Br 4p. A shell may have gaps between its marks, so its centre is a mean and needn't be a level. Weight in a distant band can pull a mark far out, and the centre too.", "Densities of states are of both spins, and are converged to about 5%, except beside narrow peaks and in dips. Those at the Fermi level are averaged over about 0.1 eV, so beside a steep edge they take in its tail.", "The rest of the states lies in shells that aren't named, such as most elements' outer s, or in no orbital, as between the atoms. Most metals' empty p shells aren't projected on, so their neighbours' counts and shares take in part of that weight.", "These states are calculated without spin–orbit coupling, which would split Au 5d, Br 4p and I 5p."], "caution": "The crystal's structure or ground state is in some doubt; see the notes after the results.", "values": {"filled_shells": {"Au 5d": {"electrons_per_atom": 9.3, "centre_eV": -4.3, "lower_mark_eV": -5.9, "upper_mark_eV": -2.1}, "I 5p": {"electrons_per_atom": 4.8, "centre_eV": -2.48, "lower_mark_eV": -5.9, "upper_mark_eV": -0.4}, "Br 4p": {"electrons_per_atom": 5.3, "centre_eV": -2.41, "lower_mark_eV": -5.4, "upper_mark_eV": -0.8}}, "states_at_the_fermi_level_per_eV_per_atom": 0.086, "mean_states_per_eV_per_atom_in_ranges_from_the_fermi_level": {"−1.5 to 0 eV": 1.05, "−0.3 to 0 eV": 0.22, "0 to 0.3 eV": 0.11, "0 to 1.5 eV": 0.4}, "shares_at_the_fermi_level_percent": {"I 5p": 66, "Br 4p": 24, "Au 5d": 8, "the rest": 2}, "states_at_the_fermi_level_per_eV_per_atom_of_its_element": {"Au 5d": 0.035, "I 5p": 0.29, "Br 4p": 0.035}}, "structure": {"cell": {"a": 4.217, "b": 6.446, "c": 12.428, "alpha": 84.07, "beta": 76.75, "gamma": 84.56}, "sites": [["Au", "1a", 0, 0, 0], ["Au", "1a", 0.4016, 0.7042, 0.5089], ["I", "1a", -0.2325, 0.1948, 0.1771], ["I", "1a", 1.0894, 0.9567, 0.6599], ["Br", "1a", -0.2797, 0.2549, 0.8866], ["Br", "1a", 0.684, 0.5453, 0.339], ["Br", "1a", 0.1024, 0.0104, 0.4263], ["Br", "1a", 0.6567, 0.4463, 0.6246], ["Br", "1a", 1.2261, -0.2397, 0.8451], ["Br", "1a", 1.3004, 0.7288, 0.0973]], "relaxed_in": "r²SCAN+rVV10", "starting_structure": "a calculated one from the Alexandria database"}, "ground_state": {"method": "r²SCAN+rVV10", "program": "our DFT code", "energy_above_hull_meV_per_atom": 63, "magnetic_order": "none"}, "notes_on_the_results": {"notes": ["Within 1.5 eV of the Fermi level the density of states, per eV and atom and averaged over about 0.1 eV, is highest (1.73) at −1.25 eV. It stays above half of that from −1.88 to −0.43 eV, which reaches beyond those 1.5 eV. Within 1.5 eV of the Fermi level it is lowest (0.065) at +0.05 eV.", "The remaining notes are on the crystal's structure and ground state.", "The crystal's relaxation moved far from the starting structure.", "The ground state's bands, in r²SCAN+rVV10, touch or overlap only slightly, and that functional can close a real gap.", "Spin–orbit coupling takes the ground state's density of states at the Fermi level from 0.09 to 0.12 per eV per atom."]}, "run_times": {"this_property": ["Our DFT code, r²SCAN+rVV10 single point with density of states (10 atoms, 162 k-points, 1,056-point k-mesh for the density of states): 2.5 min on 16 vCPUs (Intel Xeon)."]}}